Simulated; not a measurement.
{"formula": "BiGaO3", "space_group": "Cm", "property": "dielectric response", "method": {"name": "r²SCAN perturbation theory, at 0 K", "program": "dft", "known_error": "In our tests of r²SCAN on salts of Pb or Bi, without spin–orbit coupling, the static permittivity was typically 17% from the measured one and up to 68% (12 crystals), and no electronic permittivity under 10 was compared with a measurement."}, "notes": ["r²SCAN can greatly overstate the polar distortion of a salt of Pb or Bi, and the frequencies and the static permittivity may then be well off.", "The indices and the reflectance, at normal incidence, hold well below the gap and above the vibrations, and the polarisability is by Clausius and Mossotti's relation. A single permittivity is a mean over directions, and the single index and the reflectance follow from the mean electronic permittivity. The principal indices are listed lowest first, and the birefringence is their spread.", "Tensors have x along a and y in the plane of a and b, and a Born tensor is that of the atom at its site's listed position, with a row for each direction of the field. An element's sites are numbered in the structure's order.", "The listed frequencies are harmonic, at Γ and transverse, with each degenerate set given once. Stability away from Γ wasn't calculated.", "The static permittivity is for a cell that keeps its shape, so it leaves out any part from a piezoelectric strain.", "The remaining notes are on the crystal's structure and ground state.", "With spin–orbit coupling a gap in r²SCAN is usually too narrow, so it needn't be nearer the real one than the gap without."], "caution": "Some of these results are doubtful; see the notes after them.", "structure": {"cell": {"a": 5.256, "b": 5.232, "c": 4.744, "beta": 92.81}, "sites": [["Bi", "2a", 0, 0, 0], ["Ga", "2a", 0.4519, 0, 0.5629], ["O", "2a", 0.4249, 0, 0.178], ["O", "4b", 0.1993, 0.247, 0.6998]], "relaxed_in": "r²SCAN", "starting_structure": "a calculated one from the Open Quantum Materials Database"}, "values": {"static_permittivity": 35.8, "electronic_permittivity": 5.07, "ionic_permittivity": 30.7, "refractive_index": 2.25, "principal_refractive_indices": [2.109, 2.32, 2.322], "birefringence": 0.213, "reflectance_below_the_gap": 0.148, "electronic_polarisability_Å3_per_formula_unit": 8.96, "static_permittivity_tensor": [[36.0, 0, 7.7], [0, 60.0, 0], [7.7, 0, 11.4]], "electronic_permittivity_tensor": [[5.34, 0, 0.21], [0, 5.39, 0], [0.21, 0, 4.5]], "born_charges_e": [{"site": "Bi", "mean": 4.4, "tensor": [[5.16, 0, 0.35], [0, 4.95, 0], [0.41, 0, 3.1]]}, {"site": "Ga", "mean": 3.22, "tensor": [[3.06, 0, 0.2], [0, 3.06, 0], [0.02, 0, 3.55]]}, {"site": "O1", "mean": -2.62, "tensor": [[-2.78, 0, -0.37], [0, -2.57, 0], [-0.48, 0, -2.5]]}, {"site": "O2", "mean": -2.51, "tensor": [[-2.72, -0.17, -0.09], [-0.2, -2.72, 0.28], [0.02, 0.08, -2.08]]}], "infrared_active_frequencies_cm-1": [89, 113, 203, 226, 258, 283, 356, 399, 417, 594, 607, 650], "permittivity_that_each_adds": [14.4, 6.38, 2.04, 0.23, 3.97, 0.99, 0.38, 0.67, 1.34, 0.05, 0.12, 0.08], "other_optical_frequencies_cm-1": [], "highest_polar_longitudinal_frequency_cm-1": 698}, "ground_state": {"method": "r²SCAN", "program": "dft", "energy_above_hull_meV_per_atom": 28, "magnetic_order": "none"}, "notes_on_the_results": {"notes": ["The k-mesh may be coarse for the vibrations. It wasn't refined further, since a small error in their forces would change the static permittivity by under 4%.", "Of the 30.7 that the ions add to the mean permittivity, 14.4 comes from the vibration at 89 cm⁻¹ (kinetic energy 42% O, 32% Bi and 25% Ga), 6.38 from that at 113 cm⁻¹ (40% Ga, 36% Bi and 24% O) and 3.97 from that at 258 cm⁻¹ (72% O and 28% Ga). The polar vibrations' mean frequency, weighted by what each adds and taken over inverse squares, is 112 cm⁻¹.", "The lowest optical vibration's kinetic energy is 42% O, 32% Bi and 25% Ga, and the highest one's 94% O.", "The stiffness against its softest strain is too small, or too uncertain, to tell whether the structure is mechanically stable.", "The remaining notes are on the crystal's structure and ground state.", "The crystal's relaxation moved far from the starting structure.", "Another structure of this formula, a measured one (COD 4002370) in space group Pcca, lies 13 meV per atom below the crystal.", "Without spin–orbit coupling, a wide gap in r²SCAN of an oxide of Bi is typically within about 10% of the measured edge of absorption."]}, "run_times": {"this_property": ["r²SCAN DFPT Γ-point phonons, permittivity and Born charges with their ground state (5 atoms, 144 k-points, further k-points of its own for the field's response): 10 s on 16 vCPUs (AMD EPYC)."]}}